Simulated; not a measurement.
{"formula": "Mg9ZnIn2", "space_group": "P4/mmm", "property": "Bader charges", "method": {"name": "r²SCAN, with Bader's analysis of the density", "program": "our DFT code", "known_error": "In our tests on over 100 crystals, our DFT code's and VASP's mean charges of an element differed by 0.01 e in the median, and by about 0.3 e at most, in perchlorates, where our DFT code's match a calculation with all the electrons."}, "notes": ["Sites are numbered by element in the order of the structure's list, and are given only where an element's atoms differ by 0.05 e or more.", "A Bader charge is not an oxidation state: in a salt it's usually smaller, and in an alloy it also counts how the atoms share the space.", "Our own script averages the atoms' charges, and gives any maximum of the density on a bond between two like atoms of a non-metal or metalloid to those atoms.", "Electrons between the atoms, as in an electride, count as an atom's unless the density has a maximum there."], "values": {"mean_charges_e": {"Mg": 1.02, "Zn": -2.58, "In": -3.3}, "charges_of_unlike_sites_e": {"Mg1": -0.03, "Mg2": 1.11, "Mg3": 1.19, "Mg4": 1.15}, "mean_basin_volumes_Å3": {"Mg": 11.8, "Zn": 41.7, "In": 54.5}}, "structure": {"cell": {"a": 4.411, "c": 13.186}, "sites": [["Mg", "1a", 0, 0, 0], ["Mg", "2e", 0, 0.5, 0.5], ["Mg", "2g", 0, 0, 0.3288], ["Mg", "4i", 0, 0.5, 0.1575], ["Zn", "1c", 0.5, 0.5, 0], ["In", "2h", 0.5, 0.5, 0.3292]], "relaxed_in": "r²SCAN", "starting_structure": "a calculated one from the Alexandria database"}, "ground_state": {"method": "r²SCAN", "program": "our DFT code", "energy_above_hull_meV_per_atom": 24, "magnetic_order": "none"}, "run_times": {"this_property": ["Our DFT code, r²SCAN single point with Bader charges (12 atoms, 384 k-points): 42 s on 4 vCPUs (AMD EPYC)."]}}